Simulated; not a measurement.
{"formula": "Sr(NO2)2·H2O", "space_group": "P2_1", "property": "band gap", "method": {"name": "HSE06, without phonons or spin–orbit coupling, but for the values that name the coupling", "program": "dft"}, "notes": ["The nitrite ion also absorbs light near 3.5 eV, by an excitation within the ion, which a band gap leaves out (in water at 354 nm: Holliman et al., 2017, Sci. Rep. 7, 11105).", "Coordinates of k are in the reciprocal axes of the conventional cell."], "values": {"band_gap_eV": 4.2, "gap_type": "direct", "valence_top_at": "zone-boundary point k = (0.5, 0, 0)", "conduction_bottom_at": "zone-boundary point k = (0.5, 0, 0)", "least_direct_gap_eV": 4.2, "band_gap_with_spin_orbit_eV": 4.2}, "structure": {"cell": {"a": 4.488, "b": 8.905, "c": 12.54, "beta": 99.05}, "sites": [["Sr", "2a", 0.0706, 0, 0.4301], ["Sr", "2a", 0.1216, 0.7769, 0.0786], ["N", "2a", -0.0054, 0.6831, 0.8099], ["N", "2a", 0.422, 0.3786, 0.7653], ["N", "2a", 0.4719, 0.0145, 0.0027], ["N", "2a", 0.4735, 0.7614, 0.4828], ["H", "2a", 0.0896, 0.5695, 0.2823], ["H", "2a", 0.151, 0.8845, 0.672], ["H", "2a", 0.1525, 0.4698, 0.1905], ["H", "2a", 0.3999, 0.0093, 0.6843], ["O", "2a", 0.0017, 0.7113, 0.7122], ["O", "2a", 0.0293, 0.7962, 0.8705], ["O", "2a", 0.1455, 0.3467, 0.7573], ["O", "2a", 0.205, 0.9815, 0.6427], ["O", "2a", 0.2251, 0.5622, 0.2286], ["O", "2a", 0.246, 0.2766, 0.5094], ["O", "2a", 0.2526, 0.4932, 0.9955], ["O", "2a", 0.3797, 0.1393, 0.9633], ["O", "2a", 0.3914, 0.6323, 0.5054], ["O", "2a", 0.4873, 0.4603, 0.6919]], "relaxed_in": "r²SCAN", "starting_structure": "a calculated one from the Materials Project"}, "ground_state": {"method": "r²SCAN", "program": "dft", "energy_above_hull_meV_per_atom": 103, "band_gap_eV": 2.73, "magnetic_order": "none"}, "notes_on_the_results": {"notes": ["The conduction bands are as low at the zone-boundary point k = (0.5, 0, −0.5), to within 0.01 eV.", "Spin–orbit coupling doesn't change the gap in r²SCAN on this structure, and so is taken not to change HSE06's."], "on_the_method": {"known_error": "In our tests on crystals other than halides to which it gave 4 to 6 eV, HSE06 missed 14 measured band gaps by 0.4 eV on average, nearly always too narrow, and 28 edges of absorption by as much, either way."}}, "run_times": {"this_property": ["HSE06 single point with band energies (40 atoms, 20 k-points, bands at 6 k-points): 74 s on 16 vCPUs (AMD EPYC).", "r²SCAN+SOC single point with band energies (40 atoms, 20 k-points, with a search for the band edges over many further k-points): 2.6 min on 16 vCPUs (AMD EPYC).", "Together these used 62 vCPU-minutes.", "Of these, the runs added for a study of the band edges with spin–orbit coupling (methods run: r²SCAN+SOC) used 42 vCPU-minutes.", "A calculation may also rest on runs that weren't added for it."]}}